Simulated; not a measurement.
{"formula": "Bi12SiO20", "space_group": "I23", "property": "surface energy and band edges", "of": {"face": "(2 1 1)", "terminations": ["O, with Bi3O at 0.13 Å beneath it as cut", "Bi, with BiO at 0.38 Å beneath it as cut"]}, "method": {"name": "r²SCAN on a slab", "program": "dft"}, "notes": ["The cut breaks 11.9 Bi–O (2.08 to 2.66 Å) bonds per nm², for the two new faces together.", "The slab's two sides differ, so its energy and stress are their means, and any pair of numbers is in the order of the terminations.", "The slab is bare and stoichiometric. A learned potential (PET-OMat) chose its cut.", "The values leave out spin–orbit coupling.", "The remaining notes are on the crystal's structure and ground state.", "With spin–orbit coupling a gap in r²SCAN is usually too narrow, so it needn't be nearer the real one than the gap without."], "caution": "Some of these results are doubtful; see the notes after them.", "values": {"mean_surface_energy_J_per_m2": null, "ionisation_energy_eV": null, "electron_affinity_eV": null}, "structure": {"cell": {"a": 10.147}, "sites": [["Bi", "24f", 0.0162, 0.1759, 0.3178], ["Si", "2a", 0, 0, 0], ["O", "8c", 0.1972, 0.1972, 0.1972], ["O", "8c", 0.4061, 0.4061, 0.4061], ["O", "24f", 0.0136, 0.3667, 0.7503]], "relaxed_in": "r²SCAN", "starting_structure": "a measured one from the Crystallography Open Database", "slab": {"atoms": 165, "thickness_A": 20.7, "surface_cell": {"a": 8.79, "b": 14.35, "gamma": 90.0}}}, "ground_state": {"method": "r²SCAN", "program": "dft", "energy_above_hull_meV_per_atom": 0, "magnetic_order": "none"}, "notes_on_the_results": {"notes": ["As cut, the slab has an electric field inside, from a polar cut or from charge that passes between its sides, and it wasn't relaxed. Another termination of this face needn't have one. Such a field tilts a slab's levels, and makes its energy depend on its thickness. So its figures are unreliable, and none is given as a value.", "The remaining notes are on the crystal's structure and ground state.", "The ground state's band edges weren't searched for again with spin–orbit coupling, so its gap with that may be too wide.", "Without spin–orbit coupling, a wide gap in r²SCAN of an oxide of Bi is typically within about 10% of the measured edge of absorption."], "on_the_method": {"known_error": "None applies, since it gives no value."}}, "run_times": {"this_property": ["The learned potential PET-OMat, first guess at the structure, which DFT may not use (33 atoms): 13 s on 4 vCPUs (AMD EPYC).", "The learned potential PET-OMat, screening and relaxations of candidate slabs, 6 runs: from 13 s (at most 128 atoms) to 10 min (at most 200 atoms, 5 faces) on 16 vCPUs, summing to 29 min.", "r²SCAN relaxation in a fixed cell, 6 runs (cell with vacuum): from 31 s (66 atoms, 4 k-points, 6 steps) to 2.9 min (198 atoms, 2 k-points, 6 steps) on 16 vCPUs (AMD EPYC), summing to 11 min.", "r²SCAN single point, 15 runs: from 19 s (66 atoms, 4 k-points, cell with vacuum) to 16 min (165 atoms, 28 k-points, cell with vacuum) on 16 vCPUs (AMD EPYC), summing to 50 min.", "r²SCAN single point, 4 runs (33 atoms): from 45 s (32 k-points) to 86 s (36 k-points) on 4 vCPUs (AMD EPYC), summing to 4.4 min.", "r²SCAN single point with band energies, 3 runs (cell with vacuum): from 1.9 min (99 atoms, 9 k-points, bands at 13 k-points) to 9.3 min (198 atoms, 4 k-points, bands at 10 k-points) on 16 vCPUs (AMD EPYC), summing to 14 min.", "r²SCAN single point with band energies (33 atoms, 3×3×3 k-mesh, bands at 1 k-point): 13 s on 4 vCPUs (AMD EPYC).", "HSE06 single point with band energies (33 atoms, 3×3×3 k-mesh, bands at 2 k-points): 98 s on 16 vCPUs (AMD EPYC).", "HSE06 single point (66 atoms, 4 k-points, cell with vacuum): 28 min on 16 vCPUs (AMD EPYC).", "HSE06 single point, 2 runs (cell with vacuum): 69 min (132 atoms, 2 k-points) and 76 min (99 atoms, 4 k-points) on 32 vCPUs.", "Together these used 113 vCPU-hours.", "These runs were for 5 cuts of its faces together."]}}